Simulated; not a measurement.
{"subject": "diamond with Te on 0.781% of the C sites (1.4×10²¹ cm⁻³)", "series": ["Dopants on 0.781% of the C sites of diamond (1.4×10²¹ cm⁻³)", "Te in diamond"], "host": {"name": "diamond", "space_group": "Fd-3m", "conventional_vectors_ang": {"a": [3.56, 0.0, 0.0], "b": [0.0, 3.56, 0.0], "c": [0.0, 0.0, 3.56]}, "about": "Its lattice was relaxed beforehand in our DFT code, with r²SCAN.", "conduction_edge_at": "0.73 of the way from Γ to X", "valence_edge_at": "Γ"}, "cell": {"about": "One neutral dopant in a periodic cell with the undoped lattice, so the dopants form an ordered array, all of them substitutional, with no pairs, clusters or compensating defects. It doesn't show whether so much can be dissolved, or how much of it would be active in a real sample. In particular, one neutral dopant can't form a negative DX centre by taking another's electron.", "formula": "C127Te", "nearest_dopants_apart_ang": 10.1, "vectors_ang": [[0.0, 7.119, 7.119], [7.119, 0.0, 7.119], [7.119, 7.119, 0.0]]}, "structure": {"method": "r²SCAN in VASP 6.6.1 (our patched build), on a k-mesh of 3×3×3, through Γ, with our own optimiser. PBEsol first relaxed 6 starts with no symmetry in a cell of 64 atoms: the dopant on its site, with its neighbours moved out or in, with a bond broken in either of two ways, and shaken. r²SCAN then relaxed the lowest few there, each with the symmetry that it nearly had, and the best once more with no symmetry and a bond stretched. The lowest, and up to three others that might be lower at this concentration, were then relaxed in this cell. A form with less symmetry is taken only if it's lower by about 0.03 eV. In r²SCAN, a dopant whose valence differs from the replaced atom's began with a moment, and unless one is given lost it, or was lower without it. A hybrid's own relaxation, which wasn't run, might trap a carrier that this leaves free.", "known_error": "The search can miss a lower form for a dopant with two or more spare electrons. ", "site": "C site, beside 4 C", "point_group": "3m", "keeps_the_site's_symmetry": false, "dopant's_move_ang": 0.24, "bonds_ang": ["C 1.902", "C 1.902", "C 1.902", "C 1.955"], "the_replaced_atom's_bonds_ang": ["C 1.541", "C 1.541", "C 1.541", "C 1.541"], "atoms_near_the_dopant_ang": ["Te 0.000 0.000 0.000", "C -0.956 1.337 0.956", "C 1.337 -0.956 0.956", "C -0.956 -0.956 -1.337", "C 1.129 1.129 -1.129", "C -1.696 -1.696 -0.194", "C 0.194 -1.696 1.696", "C -1.696 0.194 1.696", "C 2.008 0.112 1.700", "C -1.700 0.112 -2.008", "C 0.112 2.008 1.700", "C -1.700 2.008 -0.112", "C 0.112 -1.700 -2.008", "C 2.008 -1.700 -0.112", "C -0.736 -0.736 2.532", "C -2.532 -0.736 0.736", "C -0.736 -2.532 0.736", "C 1.940 1.940 -0.136", "C 0.136 1.940 -1.940", "C 1.940 0.136 -1.940", "C 1.030 1.030 2.541", "C -2.541 1.030 -1.030", "C 1.030 -2.541 -1.030", "C -0.757 2.830 -1.023", "C 1.023 2.830 0.757", "C 2.830 -0.757 -1.023", "C 1.023 -0.757 -2.830", "C 2.830 1.023 0.757", "C -0.757 1.023 -2.830", "C 0.144 0.144 3.427", "C -3.427 0.144 -0.144", "C 0.144 -3.427 -0.144", "C 0.137 3.712 -0.137", "C 3.712 0.137 -0.137", "C 0.137 0.137 -3.712", "C -2.575 1.047 2.575", "C 1.047 -2.575 2.575", "C -2.575 -2.575 -1.047", "C -2.571 2.850 0.751", "C -0.751 2.850 2.571", "C 2.850 -2.571 0.751", "C -0.751 -2.571 -2.850", "C 2.850 -0.751 2.571", "C -2.571 -0.751 -2.850", "C 2.814 1.018 -2.814", "C 1.018 2.814 -2.814", "C 2.814 2.814 -1.018", "C -1.635 -3.417 1.635", "C -3.417 -1.635 1.635", "C -1.635 -1.635 3.417"], "other_forms": [{"energy_over_it_eV": 0.21, "site": "C site, beside 4 C", "point_group": "3m", "keeps_the_site's_symmetry": false, "dopant's_move_ang": 0.14, "bonds_ang": ["C 1.901", "C 1.901", "C 1.901", "C 2.022"]}, {"energy_over_it_eV": 0.38, "site": "C site, beside 4 C", "point_group": "-43m", "keeps_the_site's_symmetry": true, "dopant's_move_ang": 0.0, "bonds_ang": ["C 1.912", "C 1.912", "C 1.912", "C 1.912"], "moment_bohr_magnetons": 0.57}], "notes": ["Another site or form lies close, and the other methods might prefer it."]}, "lattice_strain": {"method": "r²SCAN in VASP 6.6.1 (our patched build): the doped cell's stress, less the undoped cell's and corrected for the plane waves' cutoff and the forces left on its atoms, over the host's stiffness. This is the strain that would free the cell, to first order, averaged over the dopant's orientations. It includes the free carriers' own effect. The bands below are at the undoped lattice, and the gap's further change is the undoped host's under this strain, in r²SCAN.", "known_error": "Against measured lattices, for 17 dopants in Si, Ge, diamond, GaAs, GaSb and two oxides, the median error in the strain over the dopants' density was 0.25 Å³, or 9%, with every sign right, which passed our check. In those oxides, Nb's in SrTiO₃ was 1% too large, and Sn's in In₂O₃ 37% too small. It has no layered host.", "mean_linear_strain_percent": 0.899, "linear_strain_over_the_dopants'_density_ang3": 6.49, "gap's_further_change_eV": -0.062}, "bands": {"method": "Each method is a self-consistent run in VASP 6.6.1 (our patched build) on the structure above, with a Gaussian smearing of 0.08 eV and no spin–orbit coupling. Our own script unfolds its orbitals by projecting them on the host's Bloch states. A doped cell's band edge is where most of the weight of the host's edge state has gone, so the dopant's own states may lie in the gap beyond it. Where the dopant splits degenerate states, an edge or valley is the mean of those that fold onto one k-point of the cell. Changes are from the same cell with no dopant, and an edge's own shift is against the mean potential at the cores of the host's atoms beyond the dopant's neighbours. A share on an atom is that of the weight within all the atoms' spheres. Carriers count as free where over half of their orbital (or 35%, if that gives a whole number of them) lies on the host's few states nearest the edge, or nearly all on its nearest dozen, and the edge itself holds some. Two filled orbitals that share one such state evenly count as one. The plane waves reach 430 eV, with the PAW files C_GW and Te_GW. Levels are from the doped cell's valence edge, and their ranges are over the k-points that were run. The dopant's own are the states with over a quarter of their weight on it, within the energies that were looked at. For these levels, an edge that isn't well defined is taken as the undoped cell's, aligned by the potential at the cores, or, in a cell with no free carriers or partly filled band, as its lowest empty level, if that is higher.", "known_error": "Which of a dopant's carriers are bound, and its own levels, weren't checked against measurements, and one dopant in a cell can't be a mixture of charge states. Mo on 6.25% of In₂O₃'s In sites has no free electrons here in HSE06, though measured Mo-doped films have 2 to 5×10²⁰ cm⁻³. In our tests on F in ZnO and Al in Si, a cutoff of 620 eV with finer grids moved the meta-GGAs' change of gap, Fermi level and mass by at most 1%. For Al in 54 atoms of Si, a finer k-mesh moved HSE06's by 3%, 1% and under 1%. The array's shape matters. For 147 dopants in two shapes of cell, scaled to one concentration, r²SCAN's change of gap differed by a median of 0.012 eV (28% of it), and for one in ten by over 0.04 eV, or more than its own size.", "HSE06, a screened hybrid": {"k_mesh": "2×2×2, through Γ", "spin": "It was run without spin.", "outcome": "It gives no free carriers.", "undoped_gap_eV": 5.295, "gap_change_eV": -0.101, "conduction_edge": {"shift_eV": -0.048, "weight_kept_percent": 78, "on_the_dopant_percent": 9.9, "split_between": [{"shift_eV": -1.126, "weight_percent": 15}, {"shift_eV": -0.092, "weight_percent": 50}, {"shift_eV": 0.031, "weight_percent": 28}]}, "valence_edge": {"shift_eV": 0.054, "weight_kept_percent": 93, "on_the_dopant_percent": 3.9}, "gap_between_the_cell's_filled_and_empty_bands_at_the_k_points_run_eV": 0.944, "impurity_bands_in_the_gap": [{"range_at_its_few_k_points_eV": [3.8, 4.2], "on_the_dopant_percent": 37, "on_its_neighbours_percent": 32, "can_hold_electrons": 2}], "dopant's_own_levels": [{"shell": "p", "range_at_its_few_k_points_eV": [4.12, 4.2], "on_the_dopant_percent": 37}], "energies_looked_at_eV": [-1.1, 8.7], "notes": ["The cell's own gap is narrower than that between these edges, since other states lie between them.", "Its k-mesh is too coarse to give a wide band's mean level or filling, and may part one such band into several entries."]}, "r²SCAN, a meta-GGA": {"k_mesh": "6×6×6, through Γ", "spin": "It was run without spin.", "outcome": "It gives no free carriers.", "undoped_gap_eV": 4.33, "conduction_edge": {"note": "It isn't well defined, since the dopant spreads its weight over levels that lie well apart.", "split_between": [{"shift_eV": -0.685, "weight_percent": 25}, {"shift_eV": -0.081, "weight_percent": 50}, {"shift_eV": 0.16, "weight_percent": 20}]}, "valence_edge": {"shift_eV": 0.045, "weight_kept_percent": 94, "on_the_dopant_percent": 3.5}, "gap_between_the_cell's_filled_and_empty_bands_at_the_k_points_run_eV": 0.361, "conduction_band_at_the_level_that_one_electron_for_each_dopant_would_reach": {"slope_over_the_undoped_band's": 0.9, "at_each_pair_of_k_points": [0.88, 0.92], "with_only_the_seven_nearest_put_down_to_the_array": 0.75, "with_the_array's_own_slowing": 0.59, "weight_kept_percent": 66, "on_the_dopant_percent": 15.0, "mostly_in_its_shell": "p", "on_the_replaced_atom_when_undoped_percent": 0.8}, "impurity_bands_in_the_gap": [{"mean_eV": 3.66, "range_eV": [3.37, 3.84], "filled_percent": 100, "on_the_dopant_percent": 35, "on_its_neighbours_percent": 31, "can_hold_electrons": 2}], "dopant's_own_levels": [{"shell": "p", "lies": "in the gap", "mean_eV": 3.66, "range_eV": [3.37, 3.84], "filled_percent": 100, "on_the_dopant_percent": 35}], "energies_looked_at_eV": [-1.1, 7.8]}, "TASK, a meta-GGA made for band gaps": {"k_mesh": "6×6×6, through Γ", "spin": "It was run without spin.", "outcome": "It gives no free carriers.", "undoped_gap_eV": 4.302, "conduction_edge": {"note": "It isn't well defined, since the dopant spreads its weight over levels that lie well apart.", "split_between": [{"shift_eV": -0.717, "weight_percent": 24}, {"shift_eV": -0.078, "weight_percent": 50}, {"shift_eV": 0.197, "weight_percent": 20}]}, "valence_edge": {"shift_eV": 0.045, "weight_kept_percent": 94, "on_the_dopant_percent": 3.2}, "gap_between_the_cell's_filled_and_empty_bands_at_the_k_points_run_eV": 0.387, "conduction_band_at_the_level_that_one_electron_for_each_dopant_would_reach": {"slope_over_the_undoped_band's": 0.93, "at_each_pair_of_k_points": [0.91, 0.96], "with_only_the_seven_nearest_put_down_to_the_array": 0.84, "with_the_array's_own_slowing": 0.69, "weight_kept_percent": 74, "on_the_dopant_percent": 10.0, "mostly_in_its_shell": "p", "on_the_replaced_atom_when_undoped_percent": 0.8}, "impurity_bands_in_the_gap": [{"mean_eV": 3.59, "range_eV": [3.28, 3.79], "filled_percent": 100, "on_the_dopant_percent": 34, "on_its_neighbours_percent": 31, "can_hold_electrons": 2}], "dopant's_own_levels": [{"shell": "p", "lies": "in the gap", "mean_eV": 3.59, "range_eV": [3.28, 3.79], "filled_percent": 100, "on_the_dopant_percent": 34}], "energies_looked_at_eV": [-1.1, 7.8]}, "LAK, a meta-GGA made for gaps and bonding": {"k_mesh": "6×6×6, through Γ", "spin": "It was run without spin.", "outcome": "It gives no free carriers.", "undoped_gap_eV": 4.749, "conduction_edge": {"note": "It isn't well defined, since the dopant spreads its weight over levels that lie well apart.", "split_between": [{"shift_eV": -0.786, "weight_percent": 21}, {"shift_eV": -0.079, "weight_percent": 51}, {"shift_eV": 0.119, "weight_percent": 22}]}, "valence_edge": {"shift_eV": 0.062, "weight_kept_percent": 93, "on_the_dopant_percent": 3.8}, "gap_between_the_cell's_filled_and_empty_bands_at_the_k_points_run_eV": 0.504, "conduction_band_at_the_level_that_one_electron_for_each_dopant_would_reach": {"slope_over_the_undoped_band's": 0.91, "at_each_pair_of_k_points": [0.88, 0.94], "with_only_the_seven_nearest_put_down_to_the_array": 0.81, "with_the_array's_own_slowing": 0.65, "weight_kept_percent": 70, "on_the_dopant_percent": 13.0, "mostly_in_its_shell": "p", "on_the_replaced_atom_when_undoped_percent": 0.8}, "impurity_bands_in_the_gap": [{"mean_eV": 3.93, "range_eV": [3.65, 4.1], "filled_percent": 100, "on_the_dopant_percent": 36, "on_its_neighbours_percent": 31, "can_hold_electrons": 2}], "dopant's_own_levels": [{"shell": "p", "lies": "in the gap", "mean_eV": 3.93, "range_eV": [3.65, 4.1], "filled_percent": 100, "on_the_dopant_percent": 36}], "energies_looked_at_eV": [-1.2, 8.2]}, "agreement": "The methods agree on the number of free carriers."}, "repeat_in_a_second_code": {"method": "This case was drawn to be run in PBEsol in both VASP and Quantum ESPRESSO 7.5 (PseudoDojo's norm-conserving potentials, at 90 Ry), on the same structure and k-points. That tests the programs and potentials, and not the functional or our unfolding, since both take VASP's weights. Nor are these strains predictions, as the atoms aren't at rest in PBEsol.", "linear_strain_over_the_dopants'_density_ang3": {"VASP": 6.29, "Quantum ESPRESSO": 6.36, "difference_percent": 1}}, "run_times": ["PBEsol bands of the doped cell in Quantum ESPRESSO (128 atoms): 809 s on 32 vCPUs (Intel Xeon).", "PBEsol bands of the undoped cell in Quantum ESPRESSO (128 atoms): 753 s on 32 vCPUs (AMD EPYC)."]}